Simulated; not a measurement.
{"formula": "Mg3P2", "space_group": "Ia-3", "property": "point defect", "of": {"defect": "Al on Mg's site"}, "method": {"name": "r²SCAN supercell at one k-point, searched from several starting structures in PBEsol, corrected for its size, and set against HSE06's band edges", "program": "VASP 6.6.1, with our DFT code for the band edges and the permittivity, and pydefect 0.10.1 for the correction"}, "notes": ["Charges from +1 to −1 were calculated, in a supercell of 80 atoms whose images lie 12.0 Å apart. There, at one mean-value k-point, away from Γ, VASP relaxed twelve defect structures with PBEsol, and then, with r²SCAN, the best at each charge that the defect held. A relaxation stops, often at its first step in the second functional, once it is predicted to gain under 4 meV more in the first or 8 meV in the second, and that gain is counted. One that runs out of steps may have up to 50 meV left. The size correction (after Kumagai and Oba) uses a static permittivity of 11.0.", "Aligned by the mean electrostatic potential, HSE06's valence-band top lies 0.31 eV below r²SCAN's, and its conduction-band bottom 0.03 eV below r²SCAN's, whose gap is 1.97 eV with the supercell's settings. Unless it is said below, a deep level stays put while those edges move, so its depth changes by that edge's shift.", "Only the nearest neighbours are listed, so longer bonds may be left out.", "The remaining notes are on the crystal's structure and ground state.", "The gap in r²SCAN is typically 20 to 30% too narrow, by our tests."], "structure": {"cell": {"a": 12.011}, "sites": [["Mg", "48e", 0.1038, 0.1362, 0.6299], ["P", "8a", 0, 0, 0], ["P", "24d", 0.2737, 0, 0.25]], "relaxed_in": "r²SCAN", "starting_structure": "a measured one from the Crystallography Open Database"}, "values": {"host_band_gap_eV": 2.24, "stable_charges": [1, 0], "transition_levels": [{"charges": "+1/0", "above_valence_band_eV": 2.2, "below_conduction_band_eV": 0.04, "kind": "shallow donor"}], "formation_energy_with_fermi_level_at_valence_band_top_eV": {"+1": -1.12, "0": 1.08, "-1": 3.87}, "formation_energy_with_fermi_level_in_mid_gap_eV": 0.0, "growth_for_these_energies": {"favours_the_defect": "most", "chemical_potentials_from_elements_at_0_K_eV": {"Al": 0.0, "Mg": -0.38}, "in_equilibrium_with": ["elemental Al", "solid AlP from the Materials Project"]}}, "ground_state": {"method": "r²SCAN", "program": "our DFT code", "energy_above_hull_meV_per_atom": 0, "magnetic_order": "none"}, "notes_on_the_results": {"notes": ["The level (+1/0) is shallow: no deeper state of its electron was found by a search that began in PBEsol, and a hydrogen-like model with a calculated band mass of 0.35 free-electron masses binds it by roughly 0.04 eV. No negative state was found to be stable in the gap (though the crossing (+1/−1) lies only 0.25 eV inside the conduction band).", "At a charge of +1, it has 4 P at 2.41 to 2.45 Å, where Mg had 4 P at 2.53 to 2.63 Å.", "At a charge of −1 it or the atoms near it can rearrange, but the best such structure that was found misses being stable by 0.55 eV where it comes nearest: it has 3 P at 2.49 Å and 2 Mg at 2.80 to 2.99 Å, where Mg had 4 P at 2.53 to 2.63 Å (of which 1 P is now 3.90 Å away), and lies 1.1 Å off the site.", "With the Fermi level less than 1.12 eV above the valence-band top its energy is below zero, so it would form until it had pushed the Fermi level back."], "on_the_method": {"known_error": "Twenty donors' levels were 0.15 eV from measured ones on average, but the seven deeper than 0.1 eV were 0.4 off and the worst 1.4; formation energies were 0.5 eV off for Schottky and Frenkel pairs, nearly all in halides, and a like calculation of neutral oxygen vacancies was 0.8 eV off."}}, "run_times": {"this_property": ["Our DFT code, r²SCAN single point (40 atoms, 3×3×3 k-mesh): 14 s on 4 vCPUs (AMD EPYC).", "Our DFT code, HSE06 single point (40 atoms, 3×3×3 k-mesh): 93 s on 32 vCPUs (AMD EPYC).", "Our DFT code, r²SCAN single point with band energies (40 atoms, 3×3×3 k-mesh, bands at 4 k-points): 8 s on 16 vCPUs (AMD EPYC).", "Our DFT code, r²SCAN DFPT Γ-point phonons, permittivity and Born charges with their ground state (40 atoms, 3×3×3 k-mesh, further k-points of its own for the field's response): 2.4 min on 16 vCPUs (AMD EPYC).", "pydefect, finite-size charge corrections, 11 runs: 2 to 3 s each on 4 vCPUs, summing to 24 s.", "Its runs, timed or not, include those on the perfect crystal, and any on an element, but not those behind its hull of competing phases."]}}